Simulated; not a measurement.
{"formula": "Y(SeO3)F", "space_group": "P2_1/m", "property": "quasiparticle band gap", "method": {"name": "G₀W₀ from r²SCAN, without phonons or spin–orbit coupling, but for the values that name the coupling", "program": "dft", "known_error": "In our tests on 11 crystals to which it gave over 7 eV, G₀W₀ from r²SCAN missed the measured band gap by 0.45 eV on average and by up to 0.9, and was too wide in all five oxides and too narrow in three of four fluorides."}, "notes": ["For the gap with spin–orbit coupling, each band edge is moved as the coupling moves it in r²SCAN.", "Excitons absorb light below this gap: by some tens of meV in a covalent semiconductor, by up to several tenths of an eV in an oxide, and by 1 to 4 eV where molecular ions or separate groups, such as NO₂⁻ or VO₄³⁻, hold them.", "The DFT code gives the quasiparticle levels, and our own scripts extrapolate them in plane waves and k-points and interpolate them onto a denser mesh of k-points.", "Coordinates of k are in the reciprocal axes of the conventional cell.", "The remaining notes are on the crystal's structure and ground state.", "A real form can lie above another if it is made at high pressure or temperature. DFT can also misrank two forms, as r²SCAN puts rutile above anatase, and hcp Co above bcc."], "caution": "Some of these results are doubtful; see the notes after them.", "values": {"band_gap_eV": 7.02, "gap_type": "indirect", "valence_top_at": "zone-boundary point k = (0.5, 0, 0)", "conduction_bottom_at": "zone-boundary point k = (0.5, 0, −0.5)", "least_direct_gap_eV": 7.16, "least_direct_gap_at": "zone-boundary point k = (0.5, 0, −0.5)", "numerical_error_eV": 0.09, "quasiparticle_weight_at_valence_top": 0.8, "quasiparticle_weight_at_conduction_bottom": 0.84, "gap_between_the_same_states_in_r²SCAN_eV": 4.46, "gap_between_the_same_states_with_bare_exchange_eV": 12.9, "band_gap_with_spin_orbit_eV": 7.02, "least_direct_gap_with_spin_orbit_eV": 7.15}, "structure": {"cell": {"a": 4.387, "b": 7.013, "c": 6.562, "beta": 95.62}, "sites": [["Y", "2e", 0.0397, 0.25, 0.1326], ["Se", "2e", 0.8175, 0.25, 0.6486], ["O", "2e", 0.0777, 0.25, 0.4796], ["O", "4f", 0.0564, 0.574, 0.1806], ["F", "2e", 0.5392, 0.25, 0.1412]], "relaxed_in": "r²SCAN", "starting_structure": "a calculated one from the Materials Project"}, "ground_state": {"method": "r²SCAN", "program": "dft", "energy_above_hull_meV_per_atom": 11, "band_gap_eV": 4.46, "magnetic_order": "none"}, "notes_on_the_results": {"notes": ["Those differ slightly, which adds to the error of any difference between the runs, and can by itself fail a check.", "On 32 k-points, with the screening and the empty bands cut off at 100 eV, G₀W₀'s gap is an unconverged 6.63 eV. Extrapolating the mesh, from 16 and 32 points, changes that by 0.00 eV. Extrapolating the basis, by runs with harder PAW files and cutoffs of up to 260 eV on a coarser mesh, and by a remainder that is fitted to higher cutoffs in small cells, changes it by +0.39 eV. The numerical error is about ±0.09 eV, mostly from the basis.", "Spin–orbit coupling changes r²SCAN's gap by under 0.02 eV.", "The remaining notes are on the crystal's structure and ground state.", "Another structure of this formula, one from the Materials Project in space group P2_1/c, lies 7 meV per atom below the crystal."]}, "run_times": {"this_property": ["G₀W₀@r²SCAN quasiparticle energies with their ground state, 2 runs (12 atoms, 508 bands, 100 eV screening cutoff): 13 s (2 k-points) and 47 s (16 k-points) on 4 vCPUs (Intel Xeon).", "G₀W₀@r²SCAN quasiparticle energies with their ground state (12 atoms, 32 k-points, 508 bands, 100 eV screening cutoff): 11 s on 16 vCPUs (AMD EPYC).", "G₀W₀@r²SCAN quasiparticle energies with their ground state, 2 runs (12 atoms, 2 k-points): 2.0 min (543 bands, 105 eV screening cutoff) and 3.5 min (1,019 bands, 165 eV screening cutoff) on 4 vCPUs (Intel Xeon).", "G₀W₀@r²SCAN quasiparticle energies with their ground state (12 atoms, 2 k-points, 1,965 bands, 260 eV screening cutoff): 1.8 min on 16 vCPUs (AMD EPYC).", "r²SCAN single point with band energies, 2 runs (12 atoms, 48 k-points): 11 s (bands at 8 k-points) and 11 s (bands at 2 k-points) on 4 vCPUs (Intel Xeon).", "r²SCAN+SOC single point with band energies (12 atoms, 48 k-points, with a search for the band edges over many further k-points): 14 s on 16 vCPUs (Intel Xeon).", "Together these used 63 vCPU-minutes."]}}